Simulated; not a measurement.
{"formula": "CuWO4", "space_group": "P-1", "property": "relaxed structure and ground state", "method": {"name": "PBEsol", "program": "dft", "in_general": "The crystal is relaxed with density functional theory in a plane-wave PAW code, using PBEsol, a GGA functional, with spin. DFT starts from a learned potential's guess (PET-MAD or PET-OMat) where that lies near the starting structure, and from the starting structure too where the guess goes far. A few collinear magnetic orders are tried wherever a moment survives, and the relaxation keeps the starting symmetry unless such an order lowers it. All this is at 0 K, for perfectly ordered crystals, without zero-point energy, spin–orbit coupling, a Hubbard U or long-range dispersion forces."}, "values": {"volume_Å3_per_atom": 11.1, "density_g_per_cm3": 7.76, "formation_energy_eV_per_atom": -1.628, "band_gap_eV": 0.53, "least_direct_gap_eV": 0.6, "magnetic_order": "antiferromagnetic", "net_spin_moment_μB_per_formula_unit": 0.0, "largest_atomic_spin_moment_μB": 0.54}, "structure": {"cell": {"a": 4.704, "b": 4.87, "c": 5.891, "alpha": 87.3, "beta": 81.73, "gamma": 86.63}, "sites": [["Cu", "2i", 0.0068, 0.2516, 0.3452], ["W", "2i", 0.481, 0.2541, 0.8298], ["O", "2i", 0.2307, 0.9054, 0.3808], ["O", "2i", 0.2501, 0.4316, 0.6508], ["O", "2i", 0.2826, 0.9472, 0.9137], ["O", "2i", 0.286, 0.4287, 0.1214]], "relaxed_in": "PBEsol", "starting_structure": "a measured one from the Crystallography Open Database", "before_relaxation": {"space_group": "P-1", "cell": {"a": 4.71, "b": 4.885, "c": 5.845, "alpha": 88.35, "beta": 82.8, "gamma": 87.49}, "sites": [["Cu", "2i", 0.0065, 0.2445, 0.3392], ["W", "2i", 0.4775, 0.2553, 0.8271], ["O", "2i", 0.2365, 0.9015, 0.3802], ["O", "2i", 0.2527, 0.4255, 0.6433], ["O", "2i", 0.2825, 0.9465, 0.909], ["O", "2i", 0.2845, 0.4271, 0.1222]]}}, "measured": ["Measured at an unlisted temperature: a = 4.710 Å, b = 4.885 Å, c = 5.845 Å, α = 88.35°, β = 82.80° and γ = 87.49° (Schofield et al., Acta Crystallographica B, 1997; COD 2101692). The relaxed volume is the same. In the measured cell, the relaxed fractional coordinates put every atom within 0.06 Å of its measured place."], "notes_on_the_results": {"notes": ["Relaxed CuWO₄: space group P-1, 12 atoms in the primitive cell, 11.10 Å³ per atom, 7.76 g/cm³", "Neighbours: Cu has 6 O (4 at 1.90 to 1.98 and 2 at 2.45 to 2.49 Å) [CuO₆ octahedron, uneven bonds, angles 80 to 100°]. W has 6 O at 1.78 to 2.17 Å [WO₆ octahedron, uneven bonds, angles 74 to 103°]. O1 has 1 W at 1.86 Å and 2 Cu at 1.95 and 1.98 Å. O2 has 1 W at 1.78 Å and 2 Cu at 1.90 and 2.49 Å. O3 has 2 W at 1.82 and 2.17 Å (103° apart) and 1 Cu at 2.45 Å. O4 has 1 Cu at 1.93 Å and 2 W at 2.00 and 2.03 Å. The shortest Cu–Cu distance is 2.98 Å, W–W 3.12 Å and Cu–W 3.43 Å.", "Formation energy: −1.628 eV per atom, from fcc Cu (space group Fm-3m), bcc W (space group Im-3m) and O₂ molecules.", "Magnetism: antiferromagnetic, with no net moment. Spins are opposed in all of the Cu–Cu pairs at 2.98 Å and in none at 3.09 Å. The spins form alternating (1 −1 2) layers, 2.3 Å apart. The moments within atomic spheres, whose radii are about 0.4 of each atom's shortest bond and so grow with it, are Cu ±0.54, O2 ±0.05, O4 ±0.05 μB.", "This is the lowest state found from 13 collinear starts. On the structure relaxed from parallel spins, rougher runs with fewer k-points give the states these energies in meV per Cu, by the share of Cu–Cu pairs that are opposed: this order (all at 2.95 Å, none at 3.10 Å, none at 4.66 Å and all at 4.69 Å), −39; all at 2.95 Å, all at 3.10 Å, all at 4.66 Å and none at 4.69 Å, −32; none at 2.95 Å, all at 3.10 Å, all at 4.66 Å and none at 4.69 Å, −32; all at 2.95 Å, all at 3.10 Å, none at 4.66 Å and all at 4.69 Å, −22; parallel, 0. With each relaxed and with the full k-points, this state lies 42 meV per Cu below parallel spins. The list leaves out further states, from −21 up. In the list, the state at 0 is a metal.", "Band gap (PBEsol): 0.53 eV, indirect. The least direct gap is 0.60 eV. That is in the zone of the magnetic cell, which is twice as large as the crystal's primitive cell and folds its bands."]}, "run_times": {"this_calculation": ["PBEsol single point, 8 runs (12 atoms): from 7 s (140 k-points, light settings) to 16 s (140 k-points, spin-polarised, light settings) on 4 vCPUs, summing to 85 s.", "PBEsol single point, 12 runs (spin-polarised): from 7 s (24 atoms, 72 k-points, light settings) to 44 s (24 atoms, 384 k-points) on 16 vCPUs, summing to 3.2 min.", "PBEsol relaxation, 2 runs (spin-polarised): 26 s (24 atoms, 72 k-points, 6 steps) and 33 s (12 atoms, 300 k-points, 7 steps) on 16 vCPUs (Intel Xeon).", "PBEsol single point with band energies, 3 runs (24 atoms, 384 k-points, spin-polarised): from 39 s (bands at 45 k-points) to 3.1 min (bands at 252 k-points) on 16 vCPUs, summing to 4.7 min.", "Together these used 2.5 vCPU-hours."]}}